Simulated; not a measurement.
{"formula": "BaSr2ZnO4", "space_group": "Cmcm", "property": "surface energy and band edges", "of": {"face": "(1 3 0)", "termination": "half a plane of Zn, with Ba at 0.49 Å beneath it as cut"}, "method": {"name": "r²SCAN on a slab, with HSE06 for the band edges that are marked so", "program": "dft", "known_error": "In our tests on ten faces, ionisation energies were on average 0.4 eV off in HSE06 and 0.8 in r²SCAN, and up to 1.1 and 1.7 too low (MgO), and seven faces' affinities 0.3 and 0.4 eV off on average, and up to 0.9 and 1.2; the surface energy is untested."}, "notes": ["The band edges are the crystal's own, and leave out the face's states in the gap.", "The cut leaves half of one plane on each side, and a face that ends in a whole plane can have very different values.", "The cut breaks 8.0 Sr–O (2.46 to 2.62 Å), 6.0 Ba–O (2.82 to 2.86 Å) and 2.0 Zn–O (2.09 Å) bonds per nm², for the two new faces together.", "The slab is bare and stoichiometric. A learned potential (PET-OMat) chose its cut and starting positions, from which r²SCAN relaxed it, with its middle held. A reconstruction may have been missed.", "The remaining notes are on the crystal's structure and ground state.", "The gap in r²SCAN is typically 20 to 30% too narrow, by our tests."], "caution": "Some of these results are doubtful; see the notes after them.", "values": {"surface_energy_J_per_m2": 0.61, "ionisation_energy_eV": 3.82, "electron_affinity_eV": 0.47, "ionisation_energy_hse06_eV": 4.46, "electron_affinity_hse06_eV": 0.12, "gap_at_face_eV": 2.83, "empty_surface_states_below_conduction_bottom_eV": 0.51, "tensile_surface_stress_averaged_over_directions_N_per_m": 1.1, "outer_atoms_move_out_from_slab_middle_A": {"Zn": -0.34}}, "structure": {"cell": {"a": 3.58, "b": 12.109, "c": 12.345}, "sites": [["Ba", "4c", 0, 0.1059, 0.25], ["Sr", "8f", 0, 0.369, 0.0459], ["Zn", "4c", 0, 0.8335, 0.25], ["O", "4a", 0, 0, 0], ["O", "4c", 0, 0.4218, 0.25], ["O", "8f", 0, 0.2658, 0.6264]], "relaxed_in": "r²SCAN", "starting_structure": "a calculated one from the Alexandria database", "slab": {"atoms": 96, "thickness_A": 16.1, "surface_cell": {"a": 8.09, "b": 12.34, "gamma": 90.0}}}, "ground_state": {"method": "r²SCAN", "program": "dft", "energy_above_hull_meV_per_atom": 23, "magnetic_order": "none"}, "notes_on_the_results": {"notes": ["The lowest of the face's empty states lies only 0.99 eV under the vacuum level, and so may reach well outside the face."]}, "run_times": {"this_property": ["The learned potential PET-OMat, first guess at the structure, which DFT may not use (16 atoms): 14 s on 4 vCPUs (AMD EPYC).", "The learned potential PET-OMat, screening and relaxations of candidate slabs, 3 runs (at most 128 atoms): from 61 s (1 face) to 12 min (13 faces) on 16 vCPUs (AMD EPYC), summing to 16 min.", "r²SCAN relaxation in a fixed cell, 6 runs (cell with vacuum): from 40 s (32 atoms, 10 k-points, 6 steps) to 2.7 min (96 atoms, 4 k-points, 5 steps) on 16 vCPUs, summing to 8.6 min.", "r²SCAN single point, 5 runs (cell with vacuum): from 21 s (64 atoms, 6 k-points) to 65 s (144 atoms, 4 k-points) on 16 vCPUs, summing to 3.0 min.", "r²SCAN single point, 7 runs: from 20 s (16 atoms, 54 k-points) to 87 s (32 atoms, 12 k-points, cell with vacuum) on 4 vCPUs (Intel Xeon), summing to 4.8 min.", "r²SCAN single point with band energies, 3 runs (cell with vacuum): from 72 s (96 atoms, 6 k-points, bands at 14 k-points) to 2.5 min (144 atoms, 4 k-points, bands at 12 k-points) on 16 vCPUs (AMD EPYC), summing to 5.3 min.", "r²SCAN single point with band energies (16 atoms, 24 k-points, bands at 1 k-point): 10 s on 4 vCPUs (Intel Xeon).", "HSE06 single point with band energies (16 atoms, 24 k-points, bands at 1 k-point): 9 s on 16 vCPUs (AMD EPYC).", "HSE06 single point, 3 runs (cell with vacuum): from 39 s (96 atoms, 1 k-point) to 41 s (64 atoms, 2 k-points) on 16 vCPUs (AMD EPYC), summing to 2.0 min.", "Together these used 9.8 vCPU-hours.", "These runs were for 3 cuts of its faces together."]}}